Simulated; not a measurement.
{"formula": "SmScO3", "space_group": "Pnma", "property": "the electronic and static permittivities, Born charges and optical vibrations at Γ", "method": {"name": "the dielectric response, starting from the crystal as relaxed in HSE06+D3", "program": "our DFT code", "run_in": "HSE06+D3", "by_quantity": ["birefringence: HSE06+D3, of the electrons alone, at long wavelengths; in size", "refractive index: HSE06+D3, of the electrons alone, at long wavelengths"], "in_general": "Perturbation theory gives the electronic permittivity and, except in most magnets, the Born charges. Where it can't take the ground state's functional, another stands in. Harmonic vibrations give the ions' part. Against measurements, r²SCAN's electronic permittivity was typically 5% off (HSE06's 2%), at worst 31% high or 66% low, and the top frequency 3%. Across 120 crystals, r²SCAN's static permittivity was typically 4% off below 20, and 21% above. Our DFT code gives the electrons' response and force constants. A repeat uses VASP. Our own scripts take slopes where runs give only forces or Berry phases, impose symmetry and sum rules, find the modes, and apply Gonze and Lee's formulas.", "caveats": ["Our DFT code calculated the response to a field and the vibrations at Γ by perturbation theory in HSE06+D3, for the relaxed crystal. The force constants come from a coarser k-mesh than usual, and are corrected by the change that r²SCAN shows between the two. The field's k-mesh was a little too coarse. So the response is corrected by two thirds of the change that r²SCAN shows from that mesh to a converged one, since HSE06's electronic permittivity changed by about that share in our tests.", "Our PAW files hold the 4f electrons of Sm in the core, as those of a trivalent ion, so its 4f moments and levels are left out unless a method treats that shell by name."]}, "values": {"electronic_permittivity": 4.2, "static_permittivity": 21.4, "refractive_index": 2.05, "birefringence": 0.05, "lowest_optical_vibration_at_Γ_in_cm⁻¹": 90, "highest_vibration_at_Γ_without_the_longitudinal_shift_in_cm⁻¹": 697, "highest_vibration_at_Γ_with_the_longitudinal_shift_in_cm⁻¹": 705}, "structure": {"cell": {"a": 5.721, "b": 7.881, "c": 5.462}, "sites": [["Sm", "4c", 0.0603, 0.25, 0.4826], ["Sc", "4a", 0, 0, 0], ["O", "4c", 0.4545, 0.25, 0.6163], ["O", "8d", 0.1972, 0.5608, 0.695]], "relaxed_in": "HSE06+D3", "starting_structure": "a measured one from the Crystallography Open Database"}, "notes_on_the_results": {"notes": ["Our DFT code calculated the response to a field and the vibrations at Γ by perturbation theory in HSE06+D3, for the relaxed crystal. The force constants come from a coarser k-mesh than usual, and are corrected by the change that r²SCAN shows between the two. The field's k-mesh was a little too coarse. So the response is corrected by two thirds of the change that r²SCAN shows from that mesh to a converged one, since HSE06's electronic permittivity changed by about that share in our tests. Uncorrected, its mean is 4.19.", "Electronic permittivity ε∞, with the ions held: 4.25 along a, 4.08 along b and 4.28 along c, with a mean of 4.20. Well below the gap and above the vibrations, the mean gives a refractive index of 2.050, and the birefringence is 0.050.", "Born charges in e, as means over directions: Sm +3.89 (principal values +3.58, +3.87 and +4.23), Sc +3.89, O1 −2.61 (principal values −3.01, −2.87 and −1.96), O2 −2.59 (principal values −3.18, −2.44 and −2.13).", "Static permittivity, with the ions free and the cell held: 19.0 along a, 22.9 along b and 22.2 along c, with a mean of 21.4. Of the 17.2 that the ions add to the mean, 3.70 comes from the vibration at 145 cm⁻¹ (kinetic energy 67% O, 20% Sm and 13% Sc), 3.08 from that at 178 cm⁻¹ (55% O, 29% Sm and 16% Sc) and 1.52 from that at 209 cm⁻¹ (39% O, 34% Sm and 27% Sc). The lowest vibration that adds 0.1 or more is at 107 cm⁻¹ (82% Sm and 13% Sc), and adds 0.23. The polar vibrations' mean frequency, weighted by what each adds and taken over inverse squares, is 205 cm⁻¹.", "Optical vibrations at Γ, without the longitudinal shift, run from 90 to 697 cm⁻¹, and number 57. The lowest one's kinetic energy is 77% Sm and 16% O, and the highest one's 100% O. With the field that a long polar wave brings, the highest frequency in any direction is 705 cm⁻¹, and that vibration's kinetic energy is 76% O and 20% Sc."]}, "run_times": {"this_calculation": ["Our DFT code, HSE06+D3 DFPT Γ-point phonons with their ground state (20 atoms, 3×3×3 k-mesh): 31 min on 16 vCPUs (Intel Xeon).", "Our DFT code, r²SCAN DFPT Γ-point phonons with their ground state, 2 runs (20 atoms): 89 s (3×3×3 k-mesh) and 2.5 min (36 k-points) on 16 vCPUs (AMD EPYC).", "Our DFT code, HSE06 single point (20 atoms, 18 k-points): 30 s on 16 vCPUs (AMD EPYC).", "Our DFT code, HSE06 DFPT permittivity and Born charges with their ground state (20 atoms, 18 k-points): 5.7 min on 16 vCPUs (AMD EPYC).", "Our DFT code, r²SCAN DFPT permittivity and Born charges with their ground state, 2 runs (20 atoms): 20 s (18 k-points) and 57 s (36 k-points, 144-point k-mesh for the field's response in a reduced basis) on 16 vCPUs (AMD EPYC).", "Together these used 11 vCPU-hours."]}}